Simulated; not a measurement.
{"formula": "SrYBS4", "space_group": "P2_1/m", "property": "surface energy and band edges", "of": {"face": "(1 1 0)", "termination": "B, with half a plane of S at 0.17 Å and 2 S at 0.78 Å beneath it as cut"}, "method": {"name": "r²SCAN on a slab, with HSE06 for the band edges that are marked so", "program": "dft", "known_error": "In our tests on ten faces, ionisation energies were on average 0.4 eV off in HSE06 and 0.8 in r²SCAN, and up to 1.1 and 1.7 too low (MgO), and seven faces' affinities 0.3 and 0.4 eV off on average, and up to 0.9 and 1.2; the surface energy is untested."}, "notes": ["The cut isn't flat, but goes round some atoms.", "The cut breaks 5.8 Sr–S (3.13 to 3.26 Å), 5.8 Y–S (2.83 to 3.30 Å) and 2.9 B–S (1.92 Å) bonds per nm², for the two new faces together.", "The slab is bare and stoichiometric. A learned potential (PET-OMat) chose its cut and starting positions, from which r²SCAN relaxed it, with its middle held. A reconstruction may have been missed.", "The remaining notes are on the crystal's structure and ground state.", "The gap in r²SCAN is typically 20 to 30% too narrow, by our tests."], "values": {"surface_energy_J_per_m2": 0.32, "ionisation_energy_eV": 5.87, "electron_affinity_eV": 3.77, "ionisation_energy_hse06_eV": 6.21, "electron_affinity_hse06_eV": 3.58, "gap_at_face_eV": 2.1, "tensile_surface_stress_averaged_over_directions_N_per_m": 0.8, "outer_atoms_move_out_from_slab_middle_A": {"B": -0.65}}, "structure": {"cell": {"a": 6.156, "b": 6.296, "c": 7.953, "beta": 107.51}, "sites": [["Sr", "2e", 0.2202, 0.25, 0.429], ["Y", "2e", 0.2707, 0.25, 0.947], ["B", "2e", 0.717, 0.25, 0.8107], ["S", "2e", 0.8935, 0.25, 0.0597], ["S", "2e", 0.906, 0.25, 0.651], ["S", "4f", 0.4839, 0.509, 0.2355]], "relaxed_in": "r²SCAN", "starting_structure": "a calculated one from the Alexandria database", "slab": {"atoms": 70, "thickness_A": 21.5, "surface_cell": {"a": 7.95, "b": 8.8, "gamma": 102.1}}}, "ground_state": {"method": "r²SCAN", "program": "dft", "energy_above_hull_meV_per_atom": 35, "magnetic_order": "none"}, "run_times": {"this_property": ["The learned potential PET-OMat, first guess at the structure, which DFT may not use (14 atoms): 7 s on 4 vCPUs (AMD EPYC).", "The learned potential PET-OMat, screening and relaxations of candidate slabs, 3 runs (at most 128 atoms): from 42 s (1 face) to 6.5 min (14 faces) on 16 vCPUs, summing to 8.1 min.", "r²SCAN relaxation in a fixed cell, 6 runs (cell with vacuum): from 12 s (28 atoms, 9 k-points, 5 steps) to 45 s (70 atoms, 6 k-points, 6 steps) on 16 vCPUs (AMD EPYC), summing to 2.5 min.", "r²SCAN single point, 7 runs (cell with vacuum): from 9 s (28 atoms, 12 k-points) to 31 s (70 atoms, 9 k-points) on 16 vCPUs, summing to 1.9 min.", "r²SCAN single point, 5 runs: from 8 s (14 atoms, 48 k-points) to 19 s (28 atoms, 4 k-points, cell with vacuum) on 4 vCPUs, summing to 71 s.", "r²SCAN single point with band energies, 3 runs (cell with vacuum): from 33 s (42 atoms, 12 k-points, bands at 20 k-points) to 66 s (70 atoms, 9 k-points, bands at 20 k-points) on 16 vCPUs (AMD EPYC), summing to 2.3 min.", "r²SCAN single point with band energies, 2 runs (14 atoms, bands at 1 k-point): 7 s (30 k-points) and 7 s (24 k-points) on 4 vCPUs (AMD EPYC).", "HSE06 single point with band energies (14 atoms, 30 k-points, bands at 2 k-points): 10 s on 16 vCPUs (AMD EPYC).", "HSE06 single point, 3 runs (4 k-points, cell with vacuum): from 18 s (28 atoms) to 64 s (42 atoms) on 16 vCPUs, summing to 2.0 min.", "Together these used 4.6 vCPU-hours.", "These runs were for 3 cuts of its faces together."]}}